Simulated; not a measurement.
{"formula": "Li3BO3", "space_group": "P2_1/c", "property": "formation and cohesive energy", "units": {"formation energy": "eV per atom", "cohesive energy": "eV per atom"}, "notes": ["The measured volume is a single paper's, mostly at room temperature, and other papers' can differ from it by 1 or 2%.", "These energies are for 0 K, without zero-point motion, and without spin–orbit coupling unless their method names it.", "The starting structure is a measured one from the Crystallography Open Database, with 28 atoms in the primitive cell.", "A method without structure_from relaxed the crystal itself. Its time sums all of its runs on this crystal, with any search of magnetic orders. A method with structure_from starts from that ground state, whose runs its time leaves out, and so does one with relaxed_again_from, which then relaxes the crystal by its own method. Runs on elements and free atoms, which many crystals share, are mostly left out too. Machines differ, so like runs' times can differ severalfold. K-points are counted before symmetry."], "calculated": {"the local density approximation": [{"method": "LDA", "program": "dft", "notes": ["Its PAW files were made for PBE, and in tests two programs' LDA formation energies typically differed by 0.01 eV per atom, and by 0.02 in oxides."], "values": {"formation energy": -2.519}, "volume_above_measured_percent": -6.5, "vCPU_hours": 0.14, "longest_run": "LDA single point (28 atoms, 48 k-points, spin-polarised): 20 s on 4 vCPUs (Intel Xeon)"}], "GGAs": [{"method": "BLYP", "program": "dft", "values": {"formation energy": -2.433}, "volume_above_measured_percent": 3.7, "vCPU_hours": 0.13, "longest_run": "BLYP single point (28 atoms, 48 k-points, spin-polarised): 22 s on 4 vCPUs (Intel Xeon)"}, {"method": "PBE", "program": "dft", "values": {"formation energy": -2.261}, "volume_above_measured_percent": 2.0, "vCPU_hours": 0.21, "longest_run": "PBE single point (28 atoms, 168 k-points): 20 s on 16 vCPUs (AMD EPYC)"}, {"method": "PBEsol", "program": "dft", "values": {"formation energy": -2.294}, "volume_above_measured_percent": -1.3, "vCPU_hours": 0.14, "longest_run": "PBEsol single point (28 atoms, 48 k-points, spin-polarised): 23 s on 4 vCPUs (Intel Xeon)"}, {"method": "revPBE", "program": "dft", "values": {"formation energy": -2.148}, "volume_above_measured_percent": 6.1, "vCPU_hours": 0.22, "longest_run": "revPBE single point (28 atoms, 48 k-points, spin-polarised): 22 s on 4 vCPUs (Intel Xeon)"}, {"method": "RPBE", "program": "dft", "values": {"formation energy": -2.143}, "volume_above_measured_percent": 6.9, "vCPU_hours": 0.19, "longest_run": "RPBE single point (28 atoms, 48 k-points, spin-polarised): 22 s on 4 vCPUs (Intel Xeon)"}], "GGAs with dispersion forces": [{"method": "PBE+D3", "program": "dft", "values": {"formation energy": -2.339}, "volume_above_measured_percent": -2.8, "vCPU_hours": 0.14, "longest_run": "PBE+D3 single point (28 atoms, 48 k-points, spin-polarised): 22 s on 4 vCPUs (Intel Xeon)"}, {"method": "revPBE+D3", "program": "dft", "values": {"formation energy": -2.297}, "volume_above_measured_percent": -3.9, "vCPU_hours": 0.16, "longest_run": "revPBE+D3 single point (28 atoms, 48 k-points, spin-polarised): 22 s on 4 vCPUs (Intel Xeon)"}], "meta-GGAs": [{"method": "r²SCAN", "program": "dft", "values": {"formation energy": -2.42, "cohesive energy": 5.2}, "volume_above_measured_percent": -1.7, "vCPU_hours": 0.19, "longest_run": "r²SCAN single point (28 atoms, 180 k-points): 14 s on 16 vCPUs (Intel Xeon)"}, {"method": "r²SCAN+D3", "program": "dft", "values": {"formation energy": -2.462}, "volume_above_measured_percent": -3.8, "vCPU_hours": 0.18, "longest_run": "r²SCAN+D3 single point with band energies (28 atoms, 48 k-points, bands at 15 k-points): 18 s on 4 vCPUs (Intel Xeon)"}, {"method": "r²SCAN+D4", "program": "dft", "values": {"formation energy": -2.445}, "volume_above_measured_percent": -2.6, "vCPU_hours": 0.17, "longest_run": "r²SCAN+D4 single point (28 atoms, 180 k-points): 10 s on 16 vCPUs (AMD EPYC)"}, {"method": "r²SCAN+rVV10", "program": "dft", "values": {"formation energy": -2.444, "cohesive energy": 5.26}, "volume_above_measured_percent": -2.7, "vCPU_hours": 0.18, "longest_run": "r²SCAN+rVV10 single point with band energies (28 atoms, 48 k-points, bands at 15 k-points): 11 s on 16 vCPUs (Intel Xeon)"}], "hybrid functionals": [{"method": "B3LYP", "program": "dft", "values": {"formation energy": -2.523}, "volume_above_measured_percent": 0.2, "vCPU_hours": 0.43, "longest_run": "B3LYP relaxation (28 atoms, 20 k-points, 6 steps): 21 s on 16 vCPUs (AMD EPYC)"}, {"method": "HSE06", "program": "dft", "values": {"formation energy": -2.338}, "volume_above_measured_percent": -1.3, "vCPU_hours": 0.74, "longest_run": "HSE06 relaxation (28 atoms, 20 k-points, 5 steps): 90 s on 16 vCPUs (Intel Xeon)"}, {"method": "HSE06+D3", "program": "dft", "values": {"formation energy": -2.422}, "volume_above_measured_percent": -6.1, "vCPU_hours": 0.43, "longest_run": "HSE06+D3 relaxation (28 atoms, 20 k-points, 6 steps): 31 s on 16 vCPUs (AMD EPYC)"}, {"method": "HSEsol", "program": "dft", "values": {"formation energy": -2.381}, "volume_above_measured_percent": -3.7, "vCPU_hours": 1.0, "longest_run": "HSEsol relaxation (28 atoms, 20 k-points, 6 steps): 2.1 min on 16 vCPUs (AMD EPYC)"}, {"method": "PBE0", "program": "dft", "values": {"formation energy": -2.344}, "volume_above_measured_percent": -1.4, "vCPU_hours": 0.62, "longest_run": "PBE0 relaxation (28 atoms, 20 k-points, 5 steps): 67 s on 16 vCPUs (Intel Xeon)"}, {"method": "r²SCAN0", "program": "dft", "values": {"formation energy": -2.459}, "volume_above_measured_percent": -3.5, "vCPU_hours": 0.54, "longest_run": "r²SCAN0 relaxation (28 atoms, 20 k-points, 6 steps): 44 s on 16 vCPUs (AMD EPYC)"}, {"method": "r²SCANh", "program": "dft", "values": {"formation energy": -2.437}, "volume_above_measured_percent": -2.4, "vCPU_hours": 0.47, "longest_run": "r²SCANh relaxation (28 atoms, 20 k-points, 5 steps): 34 s on 16 vCPUs (AMD EPYC)"}]}}